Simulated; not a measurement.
{"formula": "CrNi3As4", "space_group": "P2/m", "property": "orbital make-up of the electronic states", "method": {"name": "r²SCAN, with Löwdin's projections of the states", "program": "our DFT code", "known_error": "In our tests on 61 crystals, our DFT code and VASP agreed within 0.05 eV on a centre and 1 point on a share nine times in ten, but another choice of orbitals often changes a share by 10 to 60% of itself, and typically moves a centre by 0.1 eV, or by 0.3 for an early metal's d and 0.7 for a metal's p."}, "notes": ["Our DFT code projects the states on free atoms' orbitals, made orthogonal by Löwdin's method, and our own script averages over energy, so counts and shares are approximate.", "A shell's centre is the mean energy of the middle 80% of its filled states, over all its element's atoms, and its marks are the means around their 10% and 90% points. Its count includes its share of the bonds, so a formally empty shell has one too.", "Energies are from the Fermi level, and states are counted down to −12 eV, or −17 for Cr 3d, As 4s and As 4p. A shell may have gaps between its marks, so its centre is a mean and needn't be a level. Weight in a distant band can pull a mark far out, and the centre too.", "Densities of states are of both spins, and are converged to about 5%, except beside narrow peaks and in dips. Those at the Fermi level are averaged over about 0.1 eV, so beside a steep edge they take in its tail.", "The rest of the states lies in shells that aren't named, such as most elements' outer s, or in no orbital, as between the atoms. Most metals' empty p shells aren't projected on, so their neighbours' counts and shares take in part of that weight.", "The remaining notes are on the crystal's structure and ground state.", "r²SCAN puts the magnetic metals Cr, Fe and Co too low in energy beside many of their compounds, so one that has been made can seem unstable, most of all where that element is among its competing phases.", "r²SCAN can give a metal moments that are too large, or that the real one lacks, and can choose the wrong order."], "caution": "The crystal's structure or ground state is in some doubt; see the notes after the results.", "structure": {"cell": {"a": 5.19, "b": 3.602, "c": 6.295, "beta": 90.04}, "sites": [["Cr", "1a", 0, 0, 0], ["Ni", "1d", 0.5, 0, 0], ["Ni", "1f", 0, 0.5, 0.5], ["Ni", "1h", 0.5, 0.5, 0.5], ["As", "2m", 0.2538, 0, 0.3405], ["As", "2n", 0.273, 0.5, 0.828]], "relaxed_in": "r²SCAN", "starting_structure": "a calculated one, made by putting other elements into a structure from the Materials Project or the Crystallography Open Database and relaxing it with the learned potential PET-OMat"}, "values": {"filled_shells": {"Cr 3d": {"electrons_per_atom": 5.0, "centre_eV": -2.32, "lower_mark_eV": -5.4, "upper_mark_eV": -0.6}, "Ni 3d": {"electrons_per_atom": 8.8, "centre_eV": -2.47, "lower_mark_eV": -4.3, "upper_mark_eV": -1.0}, "As 4s": {"electrons_per_atom": 1.7, "centre_eV": -11.71, "lower_mark_eV": -13.3, "upper_mark_eV": -7.2}, "As 4p": {"electrons_per_atom": 3.6, "centre_eV": -4.15, "lower_mark_eV": -6.7, "upper_mark_eV": -1.2}}, "states_at_the_fermi_level_per_eV_per_atom": 0.44, "mean_states_per_eV_per_atom_in_ranges_from_the_fermi_level": {"−1.5 to 0 eV": 0.71, "−0.3 to 0 eV": 0.47, "0 to 0.3 eV": 0.48, "0 to 1.5 eV": 0.48}, "shares_at_the_fermi_level_percent": {"Ni 3d": 37, "As 4p": 35, "Cr 3d": 18, "As 4s": 5, "the rest": 4}, "states_at_the_fermi_level_per_eV_per_atom_of_its_element": {"Cr 3d": 0.62, "Ni 3d": 0.44, "As 4s": 0.047, "As 4p": 0.31}}, "ground_state": {"method": "r²SCAN", "program": "our DFT code", "energy_above_hull_meV_per_atom": 43, "magnetic_order": "antiferromagnetic"}, "notes_on_the_results": {"notes": ["Within 1.5 eV of the Fermi level the density of states, per eV and atom and averaged over about 0.1 eV, is highest (1.12) at −1.45 eV. Within 1.5 eV of the Fermi level it is lowest (0.42) at +0.75 eV.", "The remaining notes are on the crystal's structure and ground state.", "The crystal's relaxation began in space group Pm with 8 atoms in the primitive cell, and ended within 0.03 Å of the higher symmetry of space group P2/m.", "In its magnetic order, a distortion shifts atoms by up to 0.04 Å, which is averaged out in the structure that is given."]}, "run_times": {"this_property": ["Our DFT code, r²SCAN single point with density of states (32 atoms, 150 k-points, 704-point k-mesh for the density of states, spin-polarised): 12 min on 16 vCPUs (AMD EPYC)."]}}